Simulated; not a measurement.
{"material": "amorphous Zn₅₇Ga₃₂Hf₁₁ oxide", "family": "amorphous oxide semiconductors", "design": {"base": "Zn", "second": "Ga", "second_percent": 32, "third": "Hf", "third_percent": 11, "fourth": null, "fourth_percent": 0}, "nominal_atomic_percent": {"Ga": 14.1, "Hf": 4.85, "O": 55.95, "Zn": 25.11}, "method": "One cell of this glass, which learned potentials quenched from the melt and DFT then relaxed. One cell's values scatter about the glass's. Springs kept the hot anions from pairing. So fast a quench leaves more disorder than a real glass has, and the composition may really crystallise or unmix. VASP then calculated the cells in r²SCAN+rVV10 at one k-point, without spin. A cell counts as relaxed if no force is over 0.15 eV/Å. A learned potential proposes how the ions follow a strain or a field, and directions in which it slides are pinned. That can leave one cell's modulus a fifth too high. The moduli are Voigt's averages, an upper bound. Neighbours are counted within 1.32 times the cation's usual distance to its three nearest anions, and their means are over the cations. The mean bond length averages each kind of bond's median. The formation energy is from the elements' crystals and molecules, whose runs had their own cutoff and k-meshes, with no correction. The electrons' responses are plain r²SCAN's. The spectrum is of independent electrons on a finer mesh, with the empty bands raised by HSE06's shift. Tauc's line is fitted where α is 30,000 to 200,000 per cm, and no gap is given where it ends well below the cells' lowest transitions. The index is at 633 nm, from ε∞ in a finite field, with that spectrum's dispersion.", "check_against_measurements": {"summary": "Against measurements on dense films and bulk glasses of oxides and oxynitrides, this method's mean error, and its root-mean-square error in a change, were: density 1% low and 5% (45 cases); Young's modulus 18% low and 21% (29 cases); index 1% high and 3% (34 cases); dielectric constant κ 3% low and 37% (76 cases); Tauc gap 13% low and 23% (31 cases, and 1 with no value). Over amorphous materials of all sorts, they were 1% high and 2% for 50 bond lengths, and 1% high and 13% for 53 coordination numbers. No formation energy or thermal conductivity was compared.", "properties": {"density": {"bar": "met", "least_change_taken_as_resolved": "12%"}, "Young's modulus": {"bar": "missed, with an error in a change of 21% (23% among films), against a bar of 11% and 64% for predicting no change", "least_change_taken_as_resolved": "26%"}, "refractive index": {"bar": "missed, with an error in a change of 4.1% among films, against a bar of 3.5% and 19% for predicting no change", "least_change_taken_as_resolved": "7%"}, "dielectric constant κ": {"bar": "missed, with an error in a change of 37% (45% among films), against a bar of 15% and 90% for predicting no change", "least_change_taken_as_resolved": "57%"}, "mean bond length": {"bar": "missed, with an error in a change of 2.7% among films, against a bar of 2% and 22% for predicting no change", "least_change_taken_as_resolved": "4%"}, "mean coordination number": {"bar": "missed, with an error in a change of 13% (15% among films), against a bar of 10% and 69% for predicting no change", "least_change_taken_as_resolved": "17%"}}}, "atoms_in_the_cell": {"Ga": 14, "Hf": 4, "O": 54, "Zn": 25}, "density_g_per_cm3": 5.991, "youngs_modulus_gpa": 113.622, "mean_coordination": 4.581, "mean_bond_length_angstrom": 1.973, "formation_energy_ev_per_atom": -1.984, "bulk_modulus_gpa": 112.78, "shear_modulus_gpa": 42.648, "failures": [], "structure_from_the_learned_potential": {"cubic_cell_side_angstrom": 10.509, "positions_angstrom": {"Ga": [[3.793, 8.447, 9.848], [4.72, 0.834, 0.772], [2.99, 6.005, 7.892], [10.283, 8.123, 4.85], [10.02, 9.208, 9.713], [0.209, 6.929, 0.706], [9.936, 5.374, 3.47], [4.922, 5.576, 0.099], [1.68, 1.138, 9.311], [7.168, 3.87, 3.795], [7.264, 6.156, 8.625], [1.199, 2.637, 2.632], [1.537, 9.047, 7.278], [2.264, 4.742, 4.889]], "Hf": [[6.881, 1.301, 6.206], [1.682, 9.868, 1.439], [2.291, 4.255, 10.406], [5.5, 8.111, 6.833]], "O": [[9.983, 7.352, 9.594], [2.478, 10.493, 7.985], [7.243, 7.895, 2.231], [5.159, 9.639, 10.237], [8.784, 5.279, 8.045], [7.121, 7.99, 8.382], [0.957, 3.136, 0.856], [7.069, 7.794, 5.638], [1.423, 5.11, 8.751], [8.461, 5.01, 4.555], [10.444, 8.676, 1.324], [3.254, 4.732, 6.523], [6.72, 5.628, 10.308], [5.426, 2.188, 2.016], [10.382, 1.294, 5.329], [10.369, 9.543, 7.902], [2.624, 8.703, 2.724], [8.05, 0.088, 7.291], [4.169, 7.475, 8.331], [4.397, 7.211, 0.772], [8.537, 2.889, 10.314], [5.486, 4.215, 4.34], [5.552, 10.097, 7.337], [10.142, 3.532, 3.151], [2.702, 2.672, 8.997], [6.163, 5.798, 7.105], [4.061, 4.888, 9.13], [5.69, 1.819, 9.938], [1.726, 5.966, 0.894], [7.641, 2.193, 4.39], [0.36, 0.318, 10.381], [3.952, 4.403, 1.151], [2.536, 3.356, 3.626], [9.166, 9.252, 3.947], [9.528, 5.79, 1.618], [8.415, 0.682, 2.11], [5.292, 2.385, 6.938], [2.089, 8.697, 10.296], [0.702, 4.254, 5.787], [0.257, 2.176, 8.291], [4.26, 8.484, 5.369], [8.325, 9.862, 10.217], [0.985, 0.814, 2.832], [9.565, 7.308, 6.348], [6.412, 10.472, 4.68], [0.463, 6.761, 3.855], [7.398, 4.226, 2.011], [2.878, 0.791, 0.538], [8.298, 2.688, 6.811], [1.276, 9.144, 5.388], [1.737, 7.238, 7.253], [3.414, 0.818, 5.064], [5.137, 10.179, 2.297], [3.079, 6.09, 3.976]], "Zn": [[4.337, 3.534, 2.925], [8.506, 8.723, 7.121], [4.629, 2.845, 8.721], [2.934, 6.771, 2.18], [7.576, 6.122, 1.545], [8.987, 3.361, 8.473], [9.465, 3.805, 1.214], [9.041, 1.107, 0.273], [7.975, 6.052, 6.076], [1.594, 0.592, 4.82], [5.168, 4.327, 6.231], [9.466, 0.721, 3.731], [4.445, 10.033, 4.113], [1.425, 3.535, 7.461], [7.259, 8.794, 4.084], [3.963, 0.634, 6.862], [2.62, 7.854, 4.603], [6.672, 3.007, 0.629], [9.614, 3.168, 5.379], [6.651, 1.011, 2.984], [9.839, 0.891, 7.177], [10.496, 6.38, 7.922], [6.731, 9.969, 9.04], [8.637, 9.241, 1.786], [5.667, 8.593, 1.406]]}}, "structure_relaxed_by_dft": {"cubic_cell_side_angstrom": 10.51, "positions_angstrom": {"Ga": [[3.776, 8.455, 9.848], [4.723, 0.822, 0.774], [2.994, 5.995, 7.882], [10.281, 8.132, 4.845], [10.021, 9.206, 9.715], [0.215, 6.93, 0.701], [9.941, 5.374, 3.466], [4.923, 5.58, 0.093], [1.691, 1.144, 9.325], [7.176, 3.856, 3.8], [7.271, 6.16, 8.63], [1.197, 2.628, 2.615], [1.544, 9.046, 7.277], [2.267, 4.735, 4.882]], "Hf": [[6.877, 1.299, 6.223], [1.668, 9.869, 1.447], [2.299, 4.255, 10.403], [5.5, 8.121, 6.849]], "O": [[9.979, 7.343, 9.587], [2.491, 10.487, 8.001], [7.246, 7.893, 2.237], [5.152, 9.642, 10.237], [8.789, 5.279, 8.04], [7.119, 8.001, 8.382], [0.956, 3.123, 0.832], [7.061, 7.794, 5.643], [1.427, 5.106, 8.748], [8.468, 5.005, 4.561], [10.442, 8.678, 1.328], [3.251, 4.709, 6.517], [6.727, 5.628, 10.317], [5.426, 2.182, 2.017], [10.38, 1.316, 5.336], [10.375, 9.543, 7.899], [2.637, 8.713, 2.724], [8.063, 0.091, 7.291], [4.17, 7.475, 8.33], [4.387, 7.213, 0.771], [8.538, 2.89, 10.313], [5.49, 4.218, 4.335], [5.569, 10.118, 7.338], [10.15, 3.532, 3.144], [2.717, 2.673, 8.999], [6.157, 5.801, 7.112], [4.063, 4.888, 9.122], [5.707, 1.808, 9.937], [1.736, 5.96, 0.888], [7.658, 2.176, 4.403], [0.357, 0.319, 10.388], [3.958, 4.386, 1.138], [2.535, 3.346, 3.619], [9.153, 9.269, 3.951], [9.532, 5.787, 1.613], [8.409, 0.701, 2.108], [5.287, 2.391, 6.94], [2.062, 8.691, 10.295], [0.695, 4.274, 5.786], [0.264, 2.18, 8.294], [4.245, 8.498, 5.392], [8.322, 9.865, 10.223], [0.97, 0.8, 2.831], [9.566, 7.306, 6.343], [6.398, 10.482, 4.694], [0.471, 6.771, 3.843], [7.407, 4.219, 2.013], [2.871, 0.787, 0.545], [8.279, 2.701, 6.821], [1.27, 9.158, 5.385], [1.745, 7.231, 7.229], [3.408, 0.832, 5.068], [5.149, 10.167, 2.303], [3.087, 6.091, 3.972]], "Zn": [[4.338, 3.535, 2.923], [8.513, 8.726, 7.121], [4.646, 2.851, 8.728], [2.933, 6.779, 2.183], [7.579, 6.123, 1.552], [8.998, 3.359, 8.477], [9.472, 3.807, 1.204], [9.058, 1.112, 0.275], [7.972, 6.055, 6.079], [1.587, 0.607, 4.818], [5.173, 4.326, 6.227], [9.444, 0.741, 3.746], [4.431, 10.038, 4.114], [1.439, 3.526, 7.45], [7.238, 8.802, 4.087], [3.961, 0.645, 6.871], [2.613, 7.851, 4.615], [6.684, 2.991, 0.64], [9.603, 3.187, 5.398], [6.642, 1.0, 2.989], [9.853, 0.886, 7.182], [10.506, 6.372, 7.913], [6.735, 9.995, 9.048], [8.634, 9.253, 1.792], [5.669, 8.58, 1.4]]}}, "run_times": ["melt and quench on the learned potential PET-MAD-S 1.6 (with VASP's single points, to correct its pressure), 6 runs (97 to 100 atoms): 2,428 to 4,807 s each on 16 vCPUs (AMD EPYC).", "r²SCAN+rVV10 relaxation in VASP, 6 runs (97 to 100 atoms): 610 to 4,171 s each on 16 vCPUs (AMD EPYC, Intel Xeon).", "r²SCAN response to a field in VASP, 4 runs (100 atoms): 2,193 to 3,086 s each on 16 vCPUs (AMD EPYC, Intel Xeon).", "r²SCAN+rVV10 force constants in VASP, 4 runs (100 atoms): 1,477 to 3,458 s each on 16 vCPUs (AMD EPYC).", "r²SCAN+rVV10 elastic constants in VASP, 6 runs (97 to 100 atoms): 1,894 to 3,015 s each on 16 vCPUs (AMD EPYC).", "HSE06 levels in VASP, 4 runs (100 atoms): 218 to 534 s each on 16 vCPUs (AMD EPYC, Intel Xeon).", "r²SCAN optical spectrum in VASP, 4 runs (100 atoms): 1,954 to 2,566 s each on 16 vCPUs (AMD EPYC, Intel Xeon)."]}